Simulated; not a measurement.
{"formula": "Mo2C", "space_group": "Pbcn", "property": "relaxed structure and ground state", "method": {"name": "SCAN", "program": "VASP 6.6.1", "in_general": "The crystal is relaxed with density functional theory in VASP, a plane-wave PAW code, using SCAN, a meta-GGA functional, with spin. DFT starts from a learned potential's guess (PET-MAD or PET-OMat) where that lies near the starting structure, and from the starting structure too where the guess goes far. A few collinear magnetic orders are tried wherever a moment survives, and the relaxation keeps the starting symmetry unless such an order lowers it. All this is at 0 K, for perfectly ordered crystals, without zero-point energy, spin–orbit coupling, a Hubbard U or long-range dispersion forces. VASP gives the energies, forces and stresses, and our own optimiser moves the atoms and the cell, with the stress corrected for the finite cutoff."}, "values": {"volume_Å3_per_atom": 12.31, "density_g_per_cm3": 9.17, "formation_energy_eV_per_atom": -0.093, "band_gap_eV": 0.0, "magnetic_order": "none"}, "structure": {"cell": {"a": 4.699, "b": 6.041, "c": 5.204}, "sites": [["Mo", "8d", 0.2443, 0.1211, 0.0792], ["C", "4c", 0, 0.377, 0.25]], "relaxed_in": "SCAN", "starting_structure": "a calculated one from the Materials Project", "before_relaxation": {"space_group": "Pbcn", "cell": {"a": 4.729, "b": 6.053, "c": 5.21}, "sites": [["Mo", "8d", 0.2455, 0.122, 0.0795], ["C", "4c", 0, 0.3775, 0.25]]}}, "notes_on_the_results": {"notes": ["Relaxed Mo₂C: space group Pbcn, 12 atoms in the primitive cell, 12.31 Å³ per atom, 9.17 g/cm³", "Neighbours: Mo has 3 C (1 at 2.09, 1 at 2.10 and 1 at 2.12 Å) and 12 Mo at 2.84 to 3.03 Å. C has 6 Mo (2 at 2.09, 2 at 2.10 and 2 at 2.12 Å) [CMo₆ octahedron].", "Formation energy: −0.093 eV per atom, from bcc Mo (space group Im-3m) and graphite (space group P6_3/mmc).", "Magnetism: no moments. No lower state came from starting with parallel spins.", "Band gap (SCAN): none, so it is a metal. The density of states at the Fermi level, averaged over about 0.1 eV, is 0.49 per eV per atom."]}, "run_times": {"this_calculation": ["VASP, SCAN single point, 3 runs (12 atoms, light settings): from 3.8 min (160 k-points) to 11 min (160 k-points, spin-polarised) on 4 vCPUs (AMD EPYC), summing to 19 min.", "VASP, SCAN single point (12 atoms, 336 k-points): 4.2 min on 16 vCPUs (AMD EPYC).", "The learned potential PET-OMat, finite-difference Hessian to precondition DFT's relaxation, 2 runs (12 atoms): 11 to 12 s each on 4 vCPUs.", "VASP, SCAN relaxation, 2 runs (12 atoms): 7.8 min (150 k-points, 5 steps) and 8.2 min (336 k-points, 3 steps) on 16 vCPUs (AMD EPYC).", "VASP, SCAN single point with band energies (12 atoms, 300 k-points, bands at 148 k-points): 6.4 min on 16 vCPUs (AMD EPYC).", "Together these used 8.4 vCPU-hours."]}}